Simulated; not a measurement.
{"formula": "NaTl(BH4)2", "space_group": "R-3m", "property": "refractive index and optical absorption", "method": {"name": "r²SCAN with spin–orbit coupling, by independent particles, with the shift that would give HSE06's gap without the coupling, and without excitons, local fields or phonons", "program": "dft", "known_error": "In our tests it missed 15 measured gaps of compounds of Tl, Pb or Bi by 0.4 eV on average, mostly too low, and eight refractive indices were 4% too high."}, "notes": ["Each transition is smeared by 0.1 eV, which limits how well an onset is placed.", "The remaining notes are on the crystal's structure and ground state.", "The gap in r²SCAN is typically 20 to 30% too narrow, by our tests.", "With spin–orbit coupling a gap in r²SCAN is usually too narrow, so it needn't be nearer the real one than the gap without."], "values": {"refractive_index_at_long_wavelengths": 1.78, "electronic_permittivity": 3.17, "refractive_index_at_589_nm": 1.82, "refractive_index_at_589_nm_by_polarisation": {"across c": 1.82, "along c": 1.83}, "birefringence_at_long_wavelengths": 0.009, "birefringence_at_589_nm": 0.012, "abbe_number": 28, "onset_of_direct_absorption_at_1_per_μm_eV": 5.23, "onset_above_band_gap_eV": 0.51, "onset_of_direct_absorption_at_10_per_μm_eV": 5.41, "direct_absorption_at_589_nm_per_μm": 0, "efficiency_of_an_ideal_solar_cell_0.5_μm_thick_by_direct_absorption_percent": 0.0}, "structure": {"cell": {"a": 4.633, "c": 20.816}, "sites": [["Na", "3a", 0, 0, 0], ["Tl", "3b", 0, 0, 0.5], ["B", "6c", 0, 0, 0.2652], ["H", "6c", 0, 0, 0.3237], ["H", "18h", 0.1434, 0.8566, 0.7553]], "relaxed_in": "r²SCAN", "starting_structure": "a calculated one, made by putting other elements into a structure from the Materials Project or the Crystallography Open Database and relaxing it with the learned potential PET-OMat"}, "ground_state": {"method": "r²SCAN", "program": "dft", "energy_above_hull_meV_per_atom": 5, "magnetic_order": "none"}, "notes_on_the_results": {"notes": ["Every transition is moved up by 0.59 eV, which without the coupling would make the least direct gap 5.70 eV, as in HSE06. The coupling narrows r²SCAN's least direct gap by 0.48 eV, to 4.63 eV, which the shift makes 5.22 eV. It narrows r²SCAN's band gap by 0.27 eV, and the same change turns the 4.99 eV in HSE06 into 4.72 eV.", "The polarisations' onsets lie close together: their spread, from where one reaches 1 per μm to where all do, is 0.04 eV.", "Up to 12 eV, the mean ε₂, smoothed by 0.1 eV, has 5 peaks, of which the lowest in energy and the most prominent are 3.0 at 5.6 eV, 4.6 at 6.8 eV, 5.8 at 7.5 eV and 4.2 at 10.1 eV.", "Without the coupling, by the same functional and shift, absorption would reach 1 per μm at 5.75 eV, which is 0.76 eV above its band gap of 4.99 eV; the spread between polarisations would be 0.08 eV; the index at 589 nm would be 1.81; the Abbe number would be 30.2; a film's efficiency would be 0.0%."]}, "run_times": {"this_property": ["r²SCAN single point, 2 runs (12 atoms): 6 s (108 k-points) and 7 s (320 k-points) on 4 vCPUs (Intel Xeon).", "HSE06 single point with band energies (12 atoms, 49 k-points, bands at 5 k-points): 5 s on 16 vCPUs (Intel Xeon).", "r²SCAN+SOC single point with band energies (12 atoms, 108 k-points, with a search for the band edges over many further k-points): 4 s on 16 vCPUs (Intel Xeon).", "r²SCAN+SOC single point with independent-particle optics (12 atoms, 196 k-points, 24,500-point k-mesh for the optics, 100 bands): 3.2 min on 16 vCPUs (AMD EPYC).", "r²SCAN single point with independent-particle optics (12 atoms, 196 k-points, 24,500-point k-mesh for the optics, 50 bands): 86 s on 16 vCPUs (Intel Xeon).", "r²SCAN single point with independent-particle optics (12 atoms, 196 k-points, 50 bands, k·p interpolation between the k-points): 24 s on 4 vCPUs (Intel Xeon).", "Together these used 80 vCPU-minutes."]}}